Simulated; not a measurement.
{"formula": "Ge4Se9", "space_group": "Pca2_1", "property": "pair of antisites", "of": {"defect": "Ge and Se on each other's sites", "charge": 0}, "method": {"name": "r²SCAN+rVV10 supercell, relaxed in a fixed cell", "program": "dft", "known_error": "It wasn't checked against measurement; in our tests larger cells changed it by up to 0.52 eV, and may change it by more where the two atoms aren't neighbours or leave their sites."}, "notes": ["Only the neutral defect was calculated, though in a crystal with a gap a charged one may cost less.", "An element's sites are numbered in the order in which the structure lists them.", "The remaining notes are on the crystal's structure and ground state.", "The gap in r²SCAN+rVV10 is typically 20 to 30% too narrow, by our tests."], "values": {"energy_to_exchange_two_nearby_atoms_eV": null}, "structure": {"cell": {"a": 17.842, "b": 7.03, "c": 12.094}, "sites": [["Ge", "4a", 0.0418, 0.1752, 0], ["Ge", "4a", 0.145, 0.6793, 0.498], ["Ge", "4a", 0.1691, 0.8101, 0.9217], ["Ge", "4a", 0.2261, 0.308, 0.934], ["Se", "4a", 0.0082, 0.329, 0.8312], ["Se", "4a", 0.0436, 0.8386, 0.9793], ["Se", "4a", 0.0525, 0.7569, 0.6317], ["Se", "4a", 0.1093, 0.8286, 0.3295], ["Se", "4a", 0.149, 0.2954, 0.0922], ["Se", "4a", 0.1466, 0.341, 0.4809], ["Se", "4a", 0.1774, 0.5366, 0.8083], ["Se", "4a", 0.2157, 0.0538, 0.8058], ["Se", "4a", 0.2432, 0.7878, 0.0811]], "relaxed_in": "r²SCAN+rVV10", "starting_structure": "a measured one from the Crystallography Open Database"}, "ground_state": {"method": "r²SCAN+rVV10", "program": "dft", "energy_above_hull_meV_per_atom": 6, "magnetic_order": "none"}, "notes_on_the_results": {"notes": ["Its energy isn't settled. Of the 80 atoms over 5.0 Å away, it moves 1 by more than the 0.5 Å that is allowed. The largest such move is Se's 0.52 Å, so the supercell may be too small for it, or the crystal unstable. In a supercell of 104 atoms that repeats every 14.0 Å, the calculation gave 1.83 eV for the exchange of Ge2–Se4 (2.38 Å). A lone swap's energy in this crystal may be very different, so nothing here counts as a value. A learned potential (PET-OMat) gave DFT its first guess."]}, "run_times": {"this_property": ["The learned potential PET-OMat, relaxations of a supercell with an antisite pair, 2 runs (104 atoms): 3.1 min (2 defect positions) and 5.0 min (51 defect positions) on 16 vCPUs (AMD EPYC).", "r²SCAN+rVV10 relaxation in a fixed cell, 19 runs (104 atoms, 4 k-points): from 2.4 min (7 steps) to 17 min (17 steps) on 16 vCPUs, summing to 87 min.", "r²SCAN+rVV10 single point, 40 runs: from 22 s (52 atoms, 8 k-points) to 2.9 min (104 atoms, 4 k-points, spin-polarised) on 16 vCPUs (AMD EPYC), summing to 87 min.", "Together these used 48 vCPU-hours.", "Its runs, timed or not, include those on the perfect crystal."]}}